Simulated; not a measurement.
{"formula": "BiInSn2S5", "space_group": "Cmc2_1", "property": "one free layer's structure and bands, and the energy to peel it off the crystal", "method": {"name": "r²SCAN+rVV10, with HSE06 for the gap that is marked so", "program": "dft", "known_error": "In our tests its exfoliation energies lay within the wide scatter of measurements for three crystals and 35% under the one measurement for a fourth, the gaps of 11 monolayers were on average a fifth narrower than tunnelling spectra give on a substrate (which itself narrows them), and the ionisation energies of three dichalcogenides were within 0.15 eV of the usual values on a substrate, so that with the narrow gaps their affinities came out 0.4 to 0.6 eV too large, while wide-gap BN's ionisation energy was 1.5 eV too small. Those tests were all without HSE06."}, "notes": ["Energies are for each Å² that the layer has in the crystal.", "X lies along the layer's a, and Y along its b.", "The layer's other figures leave out spin–orbit coupling.", "The layer was relaxed with about 14 Å of vacuum between its images, keeping its symmetry, and wasn't tested for distortions or unstable vibrations. Its cell is converged to about 0.3% by its stress, with any steps made between relaxations in fixed cells.", "The space group and the ground state are the bulk crystal's, as are the sizes of the errors in the later notes, though their warnings about the method hold for the layer too.", "The remaining notes are on the crystal's structure and ground state.", "Without spin–orbit coupling, the gap in r²SCAN+rVV10 of a compound of Pb, Bi or Po can be far wider than the real one, as it is in PbTe and Bi₂Te₃.", "With spin–orbit coupling a gap in r²SCAN+rVV10 is usually too narrow, so it needn't be nearer the real one than the gap without."], "caution": "Some of these results are doubtful; see the notes after them.", "structure": {"free_layer": {"layer_group_in_its_standard_setting": "pm2_1b", "cell": {"a": 3.823, "b": 14.188, "gamma": 90.0}, "columns": ["element", "x", "y", "height_Å"], "atoms": [["Bi", 0.0, 0.0525, -3.353], ["Bi", 0.0, 0.5525, 3.353], ["In", 0.5, 0.9329, -0.818], ["In", 0.5, 0.4329, 0.818], ["Sn", 0.5, 0.1973, -6.114], ["Sn", 0.0, 0.3325, -2.217], ["Sn", 0.0, 0.8325, 2.217], ["Sn", 0.5, 0.6973, 6.114], ["S", 0.0, 0.073, -6.053], ["S", 0.5, 0.2122, -3.498], ["S", 0.5, 0.9187, -3.347], ["S", 0.5, 0.2863, -0.458], ["S", 0.0, 0.038, -0.377], ["S", 0.0, 0.538, 0.377], ["S", 0.5, 0.7863, 0.458], ["S", 0.5, 0.4187, 3.347], ["S", 0.5, 0.7122, 3.498], ["S", 0.0, 0.573, 6.053]], "relaxed_in": "r²SCAN+rVV10"}, "bulk_crystal": {"cell": {"a": 3.944, "b": 17.639, "c": 12.888}, "sites": [["Bi", "4a", 0, 0.2023, 0], ["In", "4a", 0, 0.4598, 0.4087], ["Sn", "4a", 0, 0.1331, 0.292], ["Sn", "4a", 0, 0.1327, 0.646], ["S", "4a", 0, 0.0361, 0.0248], ["S", "4a", 0, 0.2875, 0.6574], ["S", "4a", 0, 0.3219, 0.3503], ["S", "4a", 0, 0.3567, 0.0042], ["S", "4a", 0, 0.4682, 0.749]], "relaxed_in": "r²SCAN+rVV10", "starting_structure": "a calculated one from the Alexandria database"}}, "values": {"exfoliation_energy_meV_per_Å2": 47.5, "exfoliation_energy_meV_per_atom": 134, "exfoliation_energy_without_relaxing_the_layer_meV_per_Å2": 60.6, "layer_band_gap_eV": 1.84, "layer_gap_is_direct": null, "layer_least_direct_gap_eV": 1.9, "layer_least_direct_gap_at": "Γ", "layer_band_gap_hse06_eV": 2.22, "layer_band_gap_with_spin_orbit_eV": 1.53, "layer_ionisation_energy_eV": 5.57, "layer_electron_affinity_eV": 3.73, "layer_magnetic_order": "none", "layer_thickness_between_outermost_nuclei_Å": 12.23, "layer_strain_when_freed_percent": {"least": -3.1, "greatest": 10.1}, "layer_spacing_in_the_crystal_Å": 8.82, "shortest_contact_between_layers_Å": 3.36}, "ground_state": {"method": "r²SCAN+rVV10", "program": "dft", "energy_above_hull_meV_per_atom": 62, "magnetic_order": "none"}, "notes_on_the_results": {"notes": ["The layer changes its shape when it's freed, with atoms moving by up to 0.5 Å.", "The layer's gap comes out indirect, with its valence top at a point 0.2 of the way from Γ to X and its conduction bottom at Γ, but by under 0.1 eV, too little for the method to settle.", "In HSE06, by the DFT code, at the same positions and without spin–orbit coupling, the layer's gap is 2.22 eV, direct or nearly so. The crystal's gap in HSE06 is 1.71 eV.", "In the DFT code's r²SCAN+rVV10, the layer's gap is 1.53 eV with spin–orbit coupling and 1.84 eV without.", "The shortest contact between the crystal's layers is Sn–S, which may be partly a chemical bond, unlike those in the van der Waals crystals of our tests."]}, "run_times": {"this_property": ["r²SCAN+rVV10 single point, 6 runs (18 atoms): from 24 s (36 k-points) to 40 s (12 k-points, cell with vacuum) on 4 vCPUs (AMD EPYC), summing to 3.2 min.", "r²SCAN+rVV10 relaxation in a fixed cell, 9 runs (18 atoms, 12 k-points, cell with vacuum): from 18 s (4 steps) to 64 s (17 steps) on 16 vCPUs (AMD EPYC), summing to 5.5 min.", "r²SCAN+rVV10 single point with band energies, 4 runs (18 atoms, cell with vacuum): from 32 s (12 k-points, bands at 20 k-points) to 46 s (10 k-points, bands at 54 k-points) on 16 vCPUs (AMD EPYC), summing to 2.7 min.", "HSE06 single point with band energies, 2 runs (18 atoms): 35 s (6 k-points, bands at 2 k-points, cell with vacuum) and 46 s (60 k-points, bands at 7 k-points) on 32 vCPUs (AMD EPYC).", "r²SCAN+rVV10+SOC single point with band energies, 2 runs (18 atoms, 8 k-points, cell with vacuum): 44 s (with a search for the band edges over many further k-points) and 50 s (bands at 13 k-points) on 16 vCPUs (AMD EPYC).", "Together these used 3.5 vCPU-hours."]}}